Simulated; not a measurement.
{"formula": "Fe3C", "space_group": "Pnma", "property": "relaxed structure and ground state", "method": {"name": "LAK", "program": "VASP 6.6.1", "in_general": "The crystal is relaxed with density functional theory in VASP, a plane-wave PAW code, using LAK, a meta-GGA functional, with spin. DFT starts from a learned potential's guess (PET-MAD or PET-OMat) where that lies near the starting structure, and from the starting structure too where the guess goes far. A few collinear magnetic orders are tried wherever a moment survives, and the relaxation keeps the starting symmetry unless such an order lowers it. All this is at 0 K, for perfectly ordered crystals, without zero-point energy, spin–orbit coupling, a Hubbard U or long-range dispersion forces. VASP gives the energies, forces and stresses, and our own optimiser moves the atoms and the cell, with the stress corrected for the finite cutoff."}, "values": {"volume_Å3_per_atom": 10.35, "density_g_per_cm3": 7.2, "formation_energy_eV_per_atom": 0.287, "band_gap_eV": 0.0, "magnetic_order": "ferromagnetic", "net_spin_moment_μB_per_formula_unit": 8.04, "largest_atomic_spin_moment_μB": 2.79}, "structure": {"cell": {"a": 5.302, "b": 6.553, "c": 4.766}, "sites": [["Fe", "4c", 0.0401, 0.25, 0.1715], ["Fe", "8d", 0.1782, 0.0614, 0.6549], ["C", "4c", 0.3652, 0.25, 0.9437]], "relaxed_in": "LAK", "starting_structure": "a measured one from the Crystallography Open Database", "before_relaxation": {"space_group": "Pnma", "cell": {"a": 5.092, "b": 6.741, "c": 4.527}, "sites": [["Fe", "4c", 0.0388, 0.25, 0.1578], ["Fe", "8d", 0.1834, 0.0689, 0.6656], ["C", "4c", 0.3764, 0.25, 0.9426]]}}, "measured": ["Measured at an unlisted temperature: a = 5.092 Å, b = 6.741 Å and c = 4.527 Å (Fruchart et al., Journal of Solid State Chemistry, 1984; COD 1008725). The relaxed volume is 6.6% larger. In the measured cell, the relaxed fractional coordinates put every atom within 0.08 Å of its measured place."], "notes_on_the_results": {"notes": ["Relaxed Fe₃C: space group Pnma, 16 atoms in the primitive cell, 10.35 Å³ per atom, 7.20 g/cm³", "Neighbours: Fe1 has 2 C at 2.04 and 2.06 Å (149° apart) and 12 Fe at 2.49 to 2.85 Å. Fe2 has 3 C (1 at 2.10, 1 at 2.12 and 1 at 2.29 Å) and 11 Fe at 2.47 to 2.85 Å. C has 8 Fe at 2.04 to 2.29 Å.", "Formation energy: 0.287 eV per atom, from ferromagnetic bcc Fe (space group Im-3m) and graphite (space group P6_3/mmc).", "Magnetism: ferromagnetic, with a net moment of 8.04 μB per formula unit (μ₀M = 2.264 T). The moments within atomic spheres, whose radii are about 0.4 of each atom's shortest bond and so grow with it, are Fe1 2.79, Fe2 2.78, C −0.09 μB.", "This is the lowest state found from 11 collinear starts. On the structure relaxed from parallel spins, rougher runs with fewer k-points give the states these energies in meV per Fe, by the share of pairs that are opposed: parallel, 0; none of Fe2–Fe2 at 2.47 Å, none of Fe1–Fe2 at 2.49 Å, all at 2.53 Å and all of Fe2–Fe2 at 2.53 Å, +197; none of Fe2–Fe2 at 2.47 Å, none of Fe1–Fe2 at 2.49 Å, none at 2.53 Å and all of Fe2–Fe2 at 2.53 Å, +229; all of Fe2–Fe2 at 2.47 Å, half of Fe1–Fe2 at 2.49 Å, half at 2.53 Å and none of Fe2–Fe2 at 2.53 Å, +320. With each relaxed and with the full k-points, the best other state lies 155 meV per Fe higher. The list leaves out further states, from +255 up.", "Band gap (LAK): none, so it is a metal. The density of states at the Fermi level, averaged over about 0.1 eV, is 0.37 per eV per atom. Its spin polarisation is 11%, in favour of the majority spin."]}, "run_times": {"this_calculation": ["VASP, LAK single point, 2 runs (16 atoms, light settings): 7.2 min (36 k-points, spin-polarised) and 17 min (144 k-points) on 4 vCPUs (Intel Xeon).", "VASP, LAK single point, 12 runs (spin-polarised): from 9.1 min (16 atoms, 144 k-points, light settings) to 45 min (32 atoms, 72 k-points, light settings) on 16 vCPUs, summing to 3.1 h.", "The learned potential PET-OMat, finite-difference Hessian to precondition DFT's relaxation, 7 runs: from 7 s to 12 s (both of those: 16 atoms) on 4 vCPUs (AMD EPYC), summing to 65 s.", "VASP, LAK relaxation, 3 runs (16 atoms, spin-polarised): from 29 min (120 k-points, 3 steps) to 99 min (120 k-points, 12 steps) on 16 vCPUs, summing to 3.1 h.", "VASP, LAK relaxation, 4 runs (spin-polarised): from 28 min (16 atoms, 280 k-points, 3 steps) to 5.8 h (32 atoms, 72 k-points, 18 steps) on 32 vCPUs, summing to 8.7 h.", "VASP, LAK single point with band energies (16 atoms, 280 k-points, bands at 148 k-points, spin-polarised): 49 min on 16 vCPUs (AMD EPYC).", "Together these used 391 vCPU-hours."]}}